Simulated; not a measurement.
{"formula": "MgMn2(BO3)2", "space_group": "R-3", "property": "lattice thermal conductivity", "of": {"temperature_K": 600}, "method": {"name": "the phonons' Boltzmann equation with three-phonon, four-phonon and isotope scattering but none by spins, and wave-like tunnelling between branches, on forces from r²SCAN+U", "program": "The DFT code, phono3py 4.13 and FourPhonon 1.3, with our own scripts for the force constants", "known_error": "In our test of r²SCAN near 300 K on 7 crystals with such strongly damped phonons, it was typically a factor of 1.4 from the measured value, and mostly too low. None of those was a metal or a magnet, or held hydrogen."}, "notes": ["The crystal is taken as perfectly ordered, and any mixing of its elements on one kind of site, as in a solid solution, would usually lower the conductivity, and greatly if their masses differ widely.", "The conductivity is a mean over directions, for the perfect lattice as it is at 0 K, whether or not that survives to this temperature.", "The force constants were fitted to the forces in 128 randomly displaced supercells, with Born charges found by perturbation theory with PBEsol+U, on the crystal as relaxed in that, with a U of 3.9 eV on Mn.", "The forces are those of the antiferromagnetic state that was calculated, at 0 K. Heat that the spins carry is left out, and so is their scattering of phonons. That scattering would lower the lattice's part, above all where the spins are disordered. In our test at 300 K, MnF₂, MnO and MnTe, and NiO and Fe₂O₃ with a U, came out at 0.7 to 1.4 times their measured conductivities, but Cr₂O₃ at 3.4 times.", "The strongest bonds set the cubic forces' share, which says little of a loosely held atom.", "The carriers' medians are weighted by the heat that each mode carries, and that of the free path needn't be the product of the other two. These medians follow whichever modes still carry the heat, so more scattering can raise them.", "Branches are counted from the lowest at each wavevector.", "The phonons' mesh has 729 wavevectors, and a listed mode's share of the heat is that of all its equivalent wavevectors together. The modes nearest Γ also stand for the longer waves that the mesh misses, so their shares, and those of the lowest frequencies, depend on the mesh. The four-phonon rates are sampled at random, so the lifetime and share of a mode that is scattered mostly that way can be far off.", "Tunnelling between branches is in the conductivity, and is left out of the shares of the heat and of the medians.", "The heat capacity and the diffusivity too are the vibrations' alone.", "Wavevectors q are in the reciprocal axes of the conventional cell.", "The remaining notes are on the crystal's structure and ground state.", "In our tests on oxides of divalent Mn or Ni, the gap in r²SCAN with a U was mostly too narrow, by up to 1.8 eV.", "r²SCAN+U can choose the wrong magnetic order, or give one to a crystal that really has none."], "caution": "Some of these results are doubtful; see the notes after them.", "structure": {"cell": {"a": 4.861, "c": 15.802}, "sites": [["Mg", "3a", 0, 0, 0], ["Mn", "6c", 0, 0, 0.1933], ["B", "6c", 0, 0, 0.4146], ["O", "18f", 0.0303, 0.4054, 0.2499]], "relaxed_in": "r²SCAN+U (U = 1.7 eV on Mn)", "starting_structure": "a calculated one from the Alexandria database"}, "values": {"conductivity_W_per_m_K": 2.4, "conductivity_by_axis_W_per_m_K": {"a": 2.5, "b": 2.5, "c": 2.3}, "isotopically_pure_conductivity_W_per_m_K": 2.5, "conductivity_in_100_nm_grains_W_per_m_K": 2.2, "conductivity_by_axis_within_one_100_nm_grain_W_per_m_K": {"a": 2.3, "b": 2.3, "c": 1.9}, "frequency_below_which_heat_is_carried_in_100_nm_grains_cm-1": {"50%": 91, "90%": 403}, "percent_of_heat_by_the_lowest_three_branches_in_100_nm_grains": 64, "lattice_thermal_diffusivity_mm2_per_s": 0.66, "isochoric_heat_capacity_MJ_per_m3_K": 3.64, "heat_carriers": {"median_free_path_nm": 6.5, "median_speed_km_per_s": 4.0, "median_lifetime_ps": 1.4, "percent_of_heat_capacity_that_carries_half_the_heat": 0.74}, "frequency_below_which_heat_is_carried_cm-1": {"50%": 87, "90%": 376}, "percent_of_heat_by_frequency_cm-1": {"0 to 100": 60, "100 to 200": 20, "200 to 300": 6, "300 to 400": 5, "400 to 500": 2, "500 to 600": 0, "600 to 700": 1, "700 to 800": 1, "over 800": 5}, "percent_of_heat_by_branch": {"1": 22, "2": 26, "3": 20, "4": 2, "5": 5, "6": 4, "7 to 33": 21}, "modes_that_carry_the_most_heat": [{"branch": 3, "at": "q = (0, 0, 1/3)", "equivalent_wavevectors": 2, "frequency_cm-1": 48, "speed_km_per_s": 6.8, "lifetime_ps": 16, "percent_of_heat": 7.0}, {"branch": 2, "at": "q = (1/9, 0, 0)", "equivalent_wavevectors": 6, "frequency_cm-1": 43, "speed_km_per_s": 4.8, "lifetime_ps": 6.0, "percent_of_heat": 4.7}, {"branch": 1, "at": "q = (1/9, 0, 1/3)", "equivalent_wavevectors": 6, "frequency_cm-1": 50, "speed_km_per_s": 4.7, "lifetime_ps": 6.5, "percent_of_heat": 4.0}, {"branch": 2, "at": "q = (0, 1/9, 1/3)", "equivalent_wavevectors": 6, "frequency_cm-1": 46, "speed_km_per_s": 4.7, "lifetime_ps": 5.6, "percent_of_heat": 3.4}, {"branch": 3, "at": "q = (1/9, 0, 0)", "equivalent_wavevectors": 6, "frequency_cm-1": 77, "speed_km_per_s": 8.2, "lifetime_ps": 1.3, "percent_of_heat": 3.2}, {"branch": 3, "at": "q = (0, 1/9, 1/3)", "equivalent_wavevectors": 6, "frequency_cm-1": 88, "speed_km_per_s": 7.7, "lifetime_ps": 1.9, "percent_of_heat": 3.1}, {"branch": 2, "at": "q = (1/9, 0, 1/3)", "equivalent_wavevectors": 6, "frequency_cm-1": 54, "speed_km_per_s": 4.7, "lifetime_ps": 4.5, "percent_of_heat": 2.8}, {"branch": 1, "at": "q = (1/9, 0, 2/3)", "equivalent_wavevectors": 6, "frequency_cm-1": 69, "speed_km_per_s": 5.2, "lifetime_ps": 3.7, "percent_of_heat": 2.3}], "heat_capacity_weighted_anharmonic_linewidth_percent_of_frequency": 5.9, "cubic_forces_at_classical_thermal_displacements_percent_of_harmonic": 19, "four_phonon_percent_of_heat_carrying_phonons_scattering": 26, "tunnelling_percent_of_conductivity": 27}, "ground_state": {"method": "r²SCAN+U", "program": "dft", "energy_above_hull_meV_per_atom": 8, "magnetic_order": "antiferromagnetic"}, "notes_on_the_results": {"notes": ["The conductivity would be 29% higher without four-phonon scattering, and unchanged in the relaxation-time approximation.", "Our own correction for the longest sound waves, which phono3py's mesh samples poorly, gives 10% of the conductivity.", "The grains' walls are taken to scatter every phonon. The conductivity in grains includes 0.65 W/(m K) of tunnelling, which was calculated again with the walls' scattering added to the modes' widths. The values by axis within one grain include tunnelling.", "Tunnelling isn't calculated again for the mean values without four-phonon scattering and with one isotope of each element, but is held at 0.65 W/(m K).", "By the fitted force constants, the lowest optical mode at Γ is 134 cm⁻¹, moving the atoms mostly along c, with 98% of its kinetic energy on Mn; and the lowest mode of the waves that double the cell, at q = (0, 0, 3/2), is 91 cm⁻¹, moving the atoms mostly perpendicular to c, with 50% of its kinetic energy on O, 24% on Mn and 16% on Mg. A mode can be low because its atoms are heavy, so these shares needn't show which atom is held most loosely.", "At 600 K its phonons are strongly damped. Heat then also shifts their frequencies, which is left out, and can change the value by a third or more.", "A separate calculation of its harmonic spectrum, by frozen waves, found no imaginary mode at its own wavevectors.", "The remaining notes are on the crystal's structure and ground state.", "The crystal's relaxation moved far from the starting structure.", "The crystal's relaxation began in space group P-1 with 11 atoms in the primitive cell, and ended within 0.03 Å of the higher symmetry of space group R-3."]}, "run_times": {"this_property": ["Drawing of randomly displaced supercells: 2 s on 4 vCPUs (AMD EPYC).", "r²SCAN+U single point, 94 runs (spin-polarised): from 7 s (55 atoms, 6 k-points) to 34 s (55 atoms, 12 k-points) on 16 vCPUs, summing to 22 min.", "r²SCAN+U single point, 38 runs (spin-polarised): from 23 s (33 atoms, 2×2×2 k-mesh) to 53 s (33 atoms, 12 k-points) on 4 vCPUs (Intel Xeon), summing to 19 min.", "PBEsol+U single point, 2 runs (11 atoms, spin-polarised): 10 s (98 k-points) and 33 s (432 k-points) on 4 vCPUs (Intel Xeon).", "PBEsol+U relaxation (11 atoms, 98 k-points, spin-polarised, 6 steps): 9 s on 4 vCPUs (Intel Xeon).", "PBEsol+U single point with band energies (11 atoms, 432 k-points, bands at 139 k-points, spin-polarised): 16 s on 16 vCPUs (Intel Xeon).", "PBEsol+U single point with band energies, 2 runs (11 atoms, 432 k-points, spin-polarised): 21 s (bands at 41 k-points) and 34 s (bands at 7 k-points) on 4 vCPUs (Intel Xeon).", "PBEsol+U DFPT permittivity and Born charges with their ground state (11 atoms, 98 k-points, further k-points of its own for the field's response, spin-polarised): 15 s on 16 vCPUs (Intel Xeon).", "phono3py and FourPhonon, phonon Boltzmann transport with three-phonon scattering and randomly sampled four-phonon processes, after a fit of force constants to given forces (11 atoms, 729 three-phonon q-points): 3.1 min on 16 vCPUs (AMD EPYC).", "Together these used 8.4 vCPU-hours."]}}